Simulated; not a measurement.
{"formula": "Mn3Sn", "space_group": "P6_3/mmc", "property": "relaxed structure and ground state", "method": {"name": "PBEsol", "program": "dft", "in_general": "The crystal is relaxed with density functional theory in a plane-wave PAW code, using PBEsol, a GGA functional, with spin. DFT starts from a learned potential's guess (PET-MAD or PET-OMat) where that lies near the starting structure, and from the starting structure too where the guess goes far. A few collinear magnetic orders are tried wherever a moment survives, and the relaxation keeps the starting symmetry unless such an order lowers it. All this is at 0 K, for perfectly ordered crystals, without zero-point energy, spin–orbit coupling, a Hubbard U or long-range dispersion forces.", "caveats": ["Real crystals have a little extra Mn on the Sn sites. This is the ideal Mn₃Sn."]}, "structure": {"cell": {"a": 5.362, "c": 4.267}, "sites": [["Mn", "6h", 0.8468, 0.6936, 0.25], ["Sn", "2c", "1/3", "2/3", 0.25]], "relaxed_in": "PBEsol", "starting_structure": "a measured one from the Crystallography Open Database", "before_relaxation": {"space_group": "P6_3/mmc", "cell": {"a": 5.67, "c": 4.53}, "sites": [["Mn", "6h", 0.833, 0.666, 0.25], ["Sn", "2c", "1/3", "2/3", 0.25]]}}, "values": {"volume_Å3_per_atom": 13.28, "density_g_per_cm3": 8.86, "formation_energy_eV_per_atom": 0.157, "band_gap_eV": 0.0, "magnetic_order": "antiferromagnetic", "net_spin_moment_μB_per_formula_unit": 0.0, "largest_atomic_spin_moment_μB": 1.82}, "measured": ["Measured at an unlisted temperature: a = 5.670 Å and c = 4.530 Å (Transactions of the Metallurgical Society of AIME 242, 1661, 1968; COD 1522909). The relaxed volume is 15.8% smaller. In the measured cell, the relaxed fractional coordinates put every atom within 0.14 Å of its measured place. One Mn atom's nearest neighbours in the measured crystal include Mn at 2.84 Å, and in the relaxed one those two lie 2.46 Å apart."], "notes_on_the_results": {"notes": ["Relaxed Mn₃Sn: space group P6_3/mmc, 8 atoms in the primitive cell, 13.28 Å³ per atom, 8.86 g/cm³", "Neighbours: Mn has 8 Mn (2 at 2.46, 4 at 2.56 and 2 at 2.90 Å) and 4 Sn (2 at 2.68 and 2 at 2.71 Å) [anticuboctahedron]. Sn has 12 Mn (6 at 2.68 and 6 at 2.71 Å) [anticuboctahedron]. The shortest Sn–Sn distance is 3.76 Å.", "DFT ends in this structure both from the starting structure and from a learned potential's guess.", "Formation energy: 0.157 eV per atom, from α-Mn (space group I-43m, taken as ferrimagnetic, unlike the real metal) and white Sn (space group I4_1/amd; PBEsol puts this form 26 meV per atom lower than grey Sn).", "Magnetism: antiferromagnetic, with no net moment. Spins are parallel out to 2.46 Å, and opposed in all of the Mn–Mn pairs at 2.56 Å and in none at 2.90 Å. The spins form alternating (001) layers, 2.1 Å apart. The moments within atomic spheres, whose radii are about 0.4 of each atom's shortest bond and so grow with it, are Mn ±1.82 μB.", "This is the lowest state found from 19 collinear starts. On the structure relaxed from parallel spins, rougher runs with fewer k-points give the states these energies in meV per Mn, by the share of Mn–Mn pairs that are opposed: this order (none at 2.43 Å, all at 2.55 Å and none at 2.94 Å), −31; none at 2.43 Å, all at 2.55 Å and 2/3 at 2.94 Å, −19.0; none at 2.43 Å, half at 2.55 Å and none at 2.94 Å, −8.6; 1/3 at 2.43 Å, 1/3 at 2.55 Å and 1/3 at 2.94 Å, −3.5; parallel, 0. With each relaxed and with the full k-points, this state lies 34 meV per Mn below parallel spins. The list leaves out further states, from +0.5 up.", "Band gap (PBEsol): none, so it is a metal. The density of states at the Fermi level, averaged over about 0.1 eV, is 0.66 per eV per atom."]}, "run_times": {"this_calculation": ["PBEsol single point, 26 runs: from 3 s (8 atoms, 441 k-points, light settings) to 2.2 min (16 atoms, 216 k-points, spin-polarised, light settings) on 4 vCPUs (Intel Xeon), summing to 25 min.", "PBEsol single point, 2 runs (16 atoms, 600 k-points, spin-polarised): 14 to 38 s each on 16 vCPUs (Intel Xeon).", "PBEsol relaxation, 4 runs (8 atoms, spin-polarised): from 22 s (175 k-points, 2 steps) to 2.2 min (441 k-points, 6 steps) on 4 vCPUs (Intel Xeon), summing to 5.4 min.", "PBEsol relaxation, 4 runs (spin-polarised): from 52 s (16 atoms, 180 k-points, 6 steps) to 1.7 min (8 atoms, 441 k-points, 6 steps) on 16 vCPUs (Intel Xeon), summing to 4.9 min.", "PBEsol single point with band energies (8 atoms, 1,200 k-points, bands at 166 k-points, spin-polarised): 30 s on 16 vCPUs (Intel Xeon).", "Together these used 3.7 vCPU-hours."]}}